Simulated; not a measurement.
{"formula": "LiZnGe", "space_group": "P-6m2", "property": "optical response and colour of a metal", "method": {"name": "r²SCAN", "program": "dft", "known_error": "In our tests on 21 metals, its reflectance near 633 nm missed the measured one by 4 percentage points in the median, but by 19 to 28 in copper, TiN and AuAl₂, and in an earlier test by 38 in VN."}, "notes": ["The spectrum is that of independent particles, without local fields or spin–orbit coupling. The free electrons' damping isn't calculated, but taken as 0.1 eV. The transitions between bands are smeared by 0.1 eV, and their lifetimes, which would smooth peaks and dips, are left out.", "A reflectance is a flat surface's at normal incidence, and the colour is that of its mirror reflection in daylight. They and ε are means over polarisations. The film is free-standing and has that mean ε, and the sunlight is AM1.5G. The sphere is far smaller than the wavelength, and a value for a range is a mean over photon energy.", "The lowest plasmon is taken as the first energy at which ε₁ rises through zero with an ε₂ under 2, or under 5 if that zero is sharp. The strongest peak of energy loss can lie far higher. Over 8 eV ε₁ often grazes zero, so the plasmon can be many eV wide, and another zero could have counted. Its energy hasn't been tested against measurement."], "values": {"unscreened_plasma_energy_of_free_electrons_eV": 4.04, "least_unscreened_plasma_energy_over_polarisations_eV": 2.61, "polarisation_of_plasmon_and_onset": "across c", "lowest_plasmon_eV": 14.29, "interband_onset_eV": null, "reflectance_percent": {"450 nm": 53, "550 nm": 50, "633 nm": 48, "650 nm": 47}, "permittivity_at_633_nm": {"ε1": 22, "ε2": 26}, "interband_ε2": {"0.5 eV": 18, "0.75 eV": 21, "1 eV": 11, "1.25 eV": 6.8, "1.5 eV": 7.1, "2 eV": 28, "3 eV": 22, "5 eV": 8.1}, "colour_CIELAB": {"L*": 76, "a*": 1, "b*": -4, "C*": 4}, "sunlight_absorbed_by_an_opaque_piece_percent": 49, "daylight_through_a_10_nm_film_percent": 16, "width_of_hyperbolic_range_eV": 0.0, "absorption_of_a_small_sphere_in_water_um2_per_um3": {"400 to 700 nm": 7.1, "700 to 1350 nm": 7.0}, "mean_interband_ε2_from_800_to_2500_nm": 13}, "structure": {"cell": {"a": 4.23, "c": 9.344}, "sites": [["Li", "1a", 0, 0, 0], ["Li", "2g", 0, 0, 0.3334], ["Zn", "1d", "1/3", "2/3", 0.5], ["Zn", "2i", "2/3", "1/3", 0.2065], ["Ge", "1f", "2/3", "1/3", 0.5], ["Ge", "2h", "1/3", "2/3", 0.1356]], "relaxed_in": "r²SCAN", "starting_structure": "a measured one from the Crystallography Open Database"}, "ground_state": {"method": "r²SCAN", "program": "dft", "energy_above_hull_meV_per_atom": 0, "magnetic_order": "none"}, "notes_on_the_results": {"notes": ["The free electrons' plasma energy is 4.04 eV (4.6 across c and 2.6 along c). The plasmon is given for light polarised across c, where the crystal conducts best. That polarisation's ε₁ first rises through zero at 1.30 eV, but with an ε₂ of 6.7 that is too damped to count as a plasmon. The lowest zero that is sharp, or has little loss, is the plasmon at 14.29 eV.", "Up to 8 eV, the mean ε₂ of the transitions between bands has local peaks of 25 at 0.6 eV, 31 at 2.1 eV and 24 at 3.6 eV. For light polarised across c, the ε₂ of the transitions between bands is already over 1 at 0.3 eV, the lowest energy that is looked at, so no onset is given. A clear window, in which it stays under 1 just above the plasmon, is looked for only where the plasmon lies under 5 eV.", "At 633 nm, by axis, ε is 11 + 12i across c and 43 + 56i along c. Depending on the polarisation, it reflects 40% across c and 65% along c, a contrast of 25 points.", "Between 0.5 and 5 eV, a small sphere of it in water absorbs with its most prominent peak at 1.27 eV, where its cross-section for each volume is 12 μm² per μm³ and ε is −1.2 + 7.2i for the polarisation that absorbs most. By 5 eV that cross-section has risen further, to 56. The sphere's plasmon needs ε₁ near −3.5 and a small ε₂.", "From 2.22 eV to 3.58 eV, ε₁ is negative for one polarisation and positive for another, and that is the widest of several such stretches. But to count as hyperbolic it has to be larger in size than ε₂ in both, and no such range is 0.05 eV wide. Within that stretch it comes nearest at 2.92 eV, where ε is 17 + 19i across c and −22 + 25i along c."]}, "run_times": {"this_property": ["r²SCAN single point with independent-particle optics (9 atoms, 500 k-points, 44 empty bands): 15 min on 4 vCPUs (AMD EPYC)."]}}